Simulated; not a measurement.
{"formula": "CaB2C2", "space_group": "I4/mcm", "property": "point defect", "of": {"defect": "C on B's site"}, "method": {"name": "DD-RSH-CAM supercell at one k-point, with the atoms held where r²SCAN left them after a search in PBEsol, and corrected for its size", "program": "VASP 6.6.1, with our DFT code for the band gap and the permittivities, and pydefect 0.10.1 for the correction", "known_error": "This sort of defect wasn't checked systematically, but donors' levels deeper than 0.1 eV were 0.4 eV from measured ones on average, and anion vacancies' 0.2 eV."}, "notes": ["Charges from +1 to −1 were calculated, in a supercell of 80 atoms whose images lie 10.6 Å apart. There, at one mean-value k-point, away from Γ, VASP relaxed eight defect structures with PBEsol, and then, with r²SCAN, the best at each charge that the defect held. A relaxation stops, often at its first step in the second functional, once it is predicted to gain under 4 meV more in the first or 8 meV in the second, and that gain is counted. One that runs out of steps may have up to 50 meV left. The size correction (after Kumagai and Oba) uses a static permittivity of 16 to 20 by axis.", "Only the nearest neighbours are listed, so longer bonds may be left out.", "A shallow level's depth isn't the hybrid's own, since the model takes its mass and permittivity from the study in r²SCAN."], "caution": "Some of these results are doubtful; see the notes after them.", "structure": {"cell": {"a": 5.346, "c": 7.391}, "sites": [["Ca", "4a", 0, 0, 0.25], ["B", "8h", 0.1385, 0.6385, 0], ["C", "8h", 0.3404, 0.8404, 0]], "relaxed_in": "r²SCAN", "starting_structure": "a calculated one from the Materials Project"}, "values": {"host_band_gap_eV": 0.94, "stable_charges": [1, 0], "transition_levels": [{"charges": "+1/0", "above_valence_band_eV": 0.91, "below_conduction_band_eV": 0.03, "kind": "shallow donor"}]}, "ground_state": {"method": "r²SCAN", "program": "our DFT code", "energy_above_hull_meV_per_atom": 0, "magnetic_order": "none"}, "notes_on_the_results": {"notes": ["VASP then ran DD-RSH-CAM on two of the defect's structures and on the perfect cell, with the atoms held. Those are the states that were stable in r²SCAN or might become so, and the hybrid hasn't tested any other charge. The valence-band top is the perfect cell's highest level, moved by r²SCAN's step from its k-point to the true top, and the gap of 0.9 eV is DD-RSH-CAM's by our DFT code. DD-RSH-CAM's share of exact exchange falls from 100% at short range to 8% at long range, which is the inverse of the crystal's electronic permittivity, and is half way between at 0.4 Å.", "As the Fermi level rises through the gap, the defect's charge goes from +1 to 0. (+1/0) is shallow: no deeper state of its electron was found, and a hydrogen-like model with a calculated band mass of 0.64 free-electron masses binds it by roughly 0.025 eV. No negative state was found to be stable in the gap.", "Counting from the valence-band top, the study from r²SCAN's energies, in HSE06's gap of 1.0 eV, has (+1/0) shallow, about 0.025 eV from the conduction-band bottom by a hydrogen-like model.", "At a charge of +1, it has 3 C at 1.43 to 1.53 Å, where B had 3 C at 1.53 to 1.60 Å.", "In DD-RSH-CAM some of the charge is in a band at a charge of 0, so that state is left out.", "At a charge of −1 the extra electrons spread widely from each of the search's usual starting structures that settled in PBEsol, whose conduction band lies too low. So four distorted starting structures were relaxed again at a k-point where that band lies 0.34 eV higher. None gave a settled structure with those electrons localised in the gap. A DX centre isn't ruled out.", "These further numbers aren't settled. A state at a charge of 0 isn't counted, since some of the charge is in a band. If it is counted, then by DD-RSH-CAM's own states, at +1 and 0, (+1/0) lies 0.01 eV inside the conduction band. The energy of so spread an electron depends on the cell. At its one k-point, the perfect crystal's lowest empty level lies 0.44 eV above the conduction-band bottom, and the electron gains up to 0.16 eV by exchange with itself.", "The remaining notes are on the crystal's structure and ground state.", "At its size, the gap in r²SCAN is typically 20 to 40% too narrow, by our tests, and can be under half the real one."]}, "run_times": {"this_property": ["Our DFT code, r²SCAN DFPT permittivity and Born charges with their ground state (10 atoms, 192 k-points, 9×9×9 k-mesh for the density and further k-points of its own for the field's response): 20 s on 16 vCPUs (AMD EPYC).", "Our DFT code, RPA@r²SCAN dielectric matrix at one q-point with its ground state (10 atoms, 4 k-points, 948 empty bands, 150 eV screening cutoff): 11 s on 16 vCPUs (AMD EPYC).", "Our DFT code, DD-RSH-CAM single point (10 atoms, 5×5×5 k-mesh): 14 s on 16 vCPUs (AMD EPYC).", "Our DFT code, DD-RSH-CAM's screened stand-in single point with band energies (10 atoms, 5×5×5 k-mesh, bands at 6 k-points): 55 s on 16 vCPUs (AMD EPYC).", "Our DFT code, r²SCAN single point (10 atoms, 5×5×5 k-mesh): 6 s on 4 vCPUs (AMD EPYC).", "Our DFT code, HSE06 single point with band energies (10 atoms, 5×5×5 k-mesh, bands at 6 k-points): 40 s on 16 vCPUs (AMD EPYC).", "Our DFT code, r²SCAN single point with band energies (10 atoms, 6×6×6 k-mesh, bands at 4 k-points): 8 s on 4 vCPUs (AMD EPYC).", "Our DFT code, r²SCAN DFPT Γ-point phonons, permittivity and Born charges with their ground state (10 atoms, 192 k-points, 9×9×9 k-mesh for the density and further k-points of its own for the field's response): 22 s on 16 vCPUs (AMD EPYC).", "pydefect, finite-size charge corrections, 8 runs: 2 s each on 4 vCPUs (AMD EPYC), summing to 16 s.", "Its runs, timed or not, include those on the perfect crystal, and the semilocal search for the defect's structures."]}}